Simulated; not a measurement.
{"formula": "KHoP4O12", "space_group": "C2/c", "property": "lattice thermal conductivity", "of": {"temperature_K": 600}, "method": {"name": "the phonons' Boltzmann equation with three-phonon, four-phonon and isotope scattering, and wave-like tunnelling between branches, on forces from r²SCAN", "program": "Our DFT code, phono3py 4.13 and FourPhonon 1.3, with our own scripts for the force constants", "known_error": "In our test of r²SCAN near 300 K on 7 crystals with such strongly damped phonons, it was typically a factor of 1.4 from the measured value, and mostly too low."}, "notes": ["The crystal is taken as perfectly ordered, and any mixing of its elements on one kind of site, as in a solid solution, would usually lower the conductivity, and greatly if their masses differ widely.", "The conductivity is a mean over directions, for the perfect lattice as it is at 0 K, whether or not that survives to this temperature.", "The force constants were fitted to the forces in 70 randomly displaced supercells, with Born charges found by perturbation theory in our DFT code with r²SCAN.", "The strongest bonds set the cubic forces' share, which says little of a loosely held atom.", "The carriers' medians are weighted by the heat that each mode carries, and that of the free path needn't be the product of the other two. These medians follow whichever modes still carry the heat, so more scattering can raise them.", "Branches are counted from the lowest at each wavevector.", "The phonons' mesh has 150 wavevectors, and a listed mode's share of the heat is that of all its equivalent wavevectors together. The modes nearest Γ also stand for the longer waves that the mesh misses, so their shares, and those of the lowest frequencies, depend on the mesh. The four-phonon rates are sampled at random, so the lifetime and share of a mode that is scattered mostly that way can be far off.", "Tunnelling between branches is in the conductivity, and is left out of the shares of the heat and of the medians.", "The 4f levels of Ho, which scatter phonons and hold heat in a real crystal, are left out.", "Wavevectors q are in the reciprocal axes of the conventional cell.", "Our tests of these vibrations against measurement had no crystal with a partly filled 4f shell in the core.", "The remaining notes are on the crystal's structure and ground state.", "Ho is calculated as trivalent, with its 4f electrons held in the core, so their moment and levels are left out. Its PAW file is pslibrary's, regenerated with an added f projector that was set by agreement with VASP.", "The gap in r²SCAN is usually too narrow, but the 4f levels that are left out, above all Pr's and Tb's, can really lie inside a wide gap, and make the real one narrower still."], "caution": "Some of these results are doubtful; see the notes after them.", "structure": {"cell": {"a": 7.796, "b": 12.299, "c": 10.398, "beta": 111.1}, "sites": [["K", "4e", 0, 0.1837, 0.25], ["Ho", "4e", 0, 0.8809, 0.25], ["P", "8f", 0.0427, 0.3282, 0.9972], ["P", "8f", 0.2198, 0.4766, 0.4395], ["O", "8f", 0.0561, 0.2414, 0.6018], ["O", "8f", 0.0676, 0.429, 0.91], ["O", "8f", 0.0995, 0.3702, 0.4334], ["O", "8f", 0.1444, 0.01, 0.4176], ["O", "8f", 0.2135, 0.3003, 0.1149], ["O", "8f", 0.2195, 0.0289, 0.6796]], "relaxed_in": "r²SCAN", "starting_structure": "a calculated one from the Materials Project"}, "values": {"conductivity_W_per_m_K": 1.0, "conductivity_by_axis_W_per_m_K": {"a": 1.1, "b": 0.99, "c": 1.0}, "principal_conductivities_W_per_m_K": [0.96, 0.99, 1.1], "isotopically_pure_conductivity_W_per_m_K": 1.0, "conductivity_in_100_nm_grains_W_per_m_K": 1.0, "conductivity_by_axis_within_one_100_nm_grain_W_per_m_K": {"a": 1.1, "b": 0.97, "c": 0.97}, "frequency_below_which_heat_is_carried_in_100_nm_grains_cm-1": {"50%": 72, "90%": 805}, "percent_of_heat_by_the_lowest_three_branches_in_100_nm_grains": 24, "lattice_thermal_diffusivity_mm2_per_s": 0.38, "isochoric_heat_capacity_MJ_per_m3_K": 2.73, "heat_carriers": {"median_free_path_nm": 2.0, "median_speed_km_per_s": 2.2, "median_lifetime_ps": 0.87, "percent_of_heat_capacity_that_carries_half_the_heat": 1.5}, "frequency_below_which_heat_is_carried_cm-1": {"50%": 70, "90%": 743}, "percent_of_heat_by_frequency_cm-1": {"0 to 200": 70, "200 to 400": 8, "400 to 600": 10, "600 to 800": 2, "800 to 1000": 0, "1000 to 1200": 5, "over 1200": 5}, "percent_of_heat_by_branch": {"1": 4, "2": 9, "3": 11, "4": 15, "5": 13, "6": 4, "7 to 108": 44}, "modes_that_carry_the_most_heat": [{"branch": 4, "at": "q = (0, 0, 1/5)", "equivalent_wavevectors": 2, "frequency_cm-1": 37, "speed_km_per_s": 5.0, "lifetime_ps": 6.2, "percent_of_heat": 6.0}, {"branch": 2, "at": "q = (0, 1/3, 1/5)", "equivalent_wavevectors": 4, "frequency_cm-1": 29, "speed_km_per_s": 2.3, "lifetime_ps": 5.4, "percent_of_heat": 2.5}, {"branch": 4, "at": "q = (0, 1/3, 0)", "equivalent_wavevectors": 2, "frequency_cm-1": 37, "speed_km_per_s": 4.0, "lifetime_ps": 2.8, "percent_of_heat": 2.5}, {"branch": 5, "at": "q = (0, 1/3, 1/5)", "equivalent_wavevectors": 4, "frequency_cm-1": 58, "speed_km_per_s": 4.2, "lifetime_ps": 1.4, "percent_of_heat": 2.2}, {"branch": 5, "at": "q = (1/5, 1/3, 0)", "equivalent_wavevectors": 4, "frequency_cm-1": 60, "speed_km_per_s": 4.2, "lifetime_ps": 1.4, "percent_of_heat": 2.0}, {"branch": 5, "at": "q = (1/5, 1/3, −1/5)", "equivalent_wavevectors": 4, "frequency_cm-1": 57, "speed_km_per_s": 4.2, "lifetime_ps": 1.3, "percent_of_heat": 2.0}, {"branch": 5, "at": "q = (1/5, 0, −1/5)", "equivalent_wavevectors": 2, "frequency_cm-1": 46, "speed_km_per_s": 4.5, "lifetime_ps": 1.6, "percent_of_heat": 1.7}, {"branch": 2, "at": "q = (1/5, 0, −1/5)", "equivalent_wavevectors": 2, "frequency_cm-1": 27, "speed_km_per_s": 2.7, "lifetime_ps": 4.3, "percent_of_heat": 1.6}], "heat_capacity_weighted_anharmonic_linewidth_percent_of_frequency": 7.8, "cubic_forces_at_classical_thermal_displacements_percent_of_harmonic": 18, "four_phonon_percent_of_heat_carrying_phonons_scattering": 28, "tunnelling_percent_of_conductivity": 57}, "ground_state": {"method": "r²SCAN", "program": "our DFT code", "energy_above_hull_meV_per_atom": 0, "magnetic_order_without_4f_moments": "none"}, "notes_on_the_results": {"notes": ["The direction of the lowest principal value lies 7° from the normal to a and b.", "The conductivity would be 22% higher without four-phonon scattering, and unchanged in the relaxation-time approximation.", "Our own correction for the longest sound waves, which phono3py's mesh samples poorly, gives 5% of the conductivity.", "The grains' walls are taken to scatter every phonon. The conductivity in grains includes 0.59 W/(m K) of tunnelling, which was calculated again with the walls' scattering added to the modes' widths. The values by axis within one grain include tunnelling.", "Tunnelling isn't calculated again for the mean values without four-phonon scattering and with one isotope of each element, but is held at 0.59 W/(m K).", "By the fitted force constants, the lowest optical mode at Γ is 23 cm⁻¹, with 71% of its kinetic energy on K and 18% on O; and the lowest mode of the waves that double the cell, at q = (0, 0, 1/2), is 27 cm⁻¹, with 68% of its kinetic energy on K and 17% on O. Under 40 cm⁻¹ the fit can be off by tens of cm⁻¹, and can hide a weak instability. A mode can be low because its atoms are heavy, so these shares needn't show which atom is held most loosely.", "At 600 K its phonons are strongly damped. Heat then also shifts their frequencies, which is left out, and can change the value by a third or more.", "In its harmonic spectrum, by frozen waves, a mode at Γ or on the zone's boundary is too soft, beside the calculation's noise, to be sure of its frequency or that it's real."]}, "run_times": {"this_property": ["Drawing of randomly displaced supercells: 4 s on 4 vCPUs (AMD EPYC).", "Our DFT code, r²SCAN single point, 74 runs: from 6 s (108 atoms, 2 k-points) to 69 s (180 atoms, 6 k-points) on 16 vCPUs, summing to 29 min.", "Our DFT code, r²SCAN DFPT permittivity and Born charges with their ground state (36 atoms, 24 k-points): 1.7 min on 16 vCPUs (AMD EPYC).", "phono3py and FourPhonon, phonon Boltzmann transport with three-phonon scattering and randomly sampled four-phonon processes, after a fit of force constants to given forces (36 atoms, 150 three-phonon q-points): 12 min on 16 vCPUs (Intel Xeon).", "Together these used 11 vCPU-hours."]}}